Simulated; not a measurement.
{"formula": "Co3Ni", "space_group": "R-3m", "property": "magnetic moments under pressure", "method": {"name": "r²SCAN, from cells of slightly less and more volume with the shape and atoms relaxed, at 0 K", "program": "dft", "known_error": "In our tests of r²SCAN on three strongly magnetic metals, the net moment's fall with pressure was within 12% of the measured one in two of them, but three times too small in YFe₂, and in 29 crystals whose d ln m/d ln V was 1 or more, another meta-GGA found no magnetic order in half, and typically differed by a factor of two in the rest."}, "notes": ["The remaining notes are on the crystal's structure and ground state.", "r²SCAN puts the magnetic metals Cr, Fe and Co too low in energy beside many of their compounds, so one that has been made can seem unstable, most of all where that element is among its competing phases.", "r²SCAN can give a metal moments that are too large, or that the real one lacks, and can choose the wrong order."], "caution": "The crystal's structure or ground state is in some doubt; see the notes after the results.", "structure": {"cell": {"a": 2.466, "c": 24.348}, "sites": [["Co", "3a", 0, 0, 0], ["Co", "6c", 0, 0, 0.2502], ["Ni", "3b", 0, 0, 0.5]], "relaxed_in": "r²SCAN", "starting_structure": "a calculated one from the Alexandria database"}, "values": {"log_moment_slope_with_log_volume": 0.46, "hydrostatic_bulk_modulus_GPa": 220}, "ground_state": {"method": "r²SCAN", "program": "dft", "energy_above_hull_meV_per_atom": 36, "magnetic_order": "ferromagnetic"}, "notes_on_the_results": {"notes": ["With 2% less and more volume (steps of 0.02 in ln V), and the shape and atoms relaxed, in the same magnetic order, the pressure changes by +4.58 and −4.20 GPa, which is a bulk modulus of 220 GPa. Each 1% of volume changes a by 0.33% and c by 0.34%.", "The integral of the spin density's size, which is 1.79 μB per atom, changes by −0.98% when squeezed and by +0.85% when stretched, so d ln m/d ln V is 0.46. The net moment changes by −0.051 and +0.041 μB per formula unit.", "The remaining notes are on the crystal's structure and ground state.", "The crystal lies 36 meV per atom above another structure of this formula, one from the Materials Project in space group P6_3/mmc."]}, "run_times": {"this_property": ["r²SCAN relaxation in a fixed cell, 5 runs (4 atoms, 5,488 k-points, spin-polarised): from 11 s (1 step) to 34 s (3 steps) on 16 vCPUs, summing to 1.7 min."]}}